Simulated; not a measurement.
{"formula": "MoCr3Rh4", "space_group": "I4/mmm", "property": "altermagnetism and spin splitting", "method": {"name": "r²SCAN", "program": "dft", "known_error": "Its classing of a given order agreed with a second analysis for all 137 antiferromagnets in our tests, so it is as sure as the calculated order and structure."}, "notes": ["The remaining notes are on the crystal's structure and ground state.", "r²SCAN puts the magnetic metals Cr, Fe and Co too low in energy beside many of their compounds, so one that has been made can seem unstable, most of all where that element is among its competing phases.", "r²SCAN can give a metal moments that are too large, or that the real one lacks, and can choose the wrong order.", "r²SCAN's large moments on Cr made several metals' volumes over 5% too large in our tests."], "values": {"is_altermagnet": false, "largest_spin_moment_within_a_sphere_μB": 2.94}, "structure": {"cell": {"a": 3.858, "c": 14.869}, "sites": [["Mo", "2a", 0, 0, 0], ["Cr", "2b", 0, 0, 0.5], ["Cr", "4e", 0, 0, 0.25], ["Rh", "8g", 0, 0.5, 0.1241]], "relaxed_in": "r²SCAN", "starting_structure": "a calculated one from the Alexandria database"}, "ground_state": {"method": "r²SCAN", "program": "dft", "energy_above_hull_meV_per_atom": 40, "magnetic_order": "antiferromagnetic"}, "notes_on_the_results": {"notes": ["In the calculated order, spins are opposed in all of the Cr2–Cr2 pairs at 2.73 Å and in none of the Cr1–Cr2 pairs at 3.72 Å. An element's sites are numbered as they come in the structure. The real crystal's pattern can be another.", "It isn't an altermagnet, since a translation takes one spin's atoms to the other's, which makes the two spins' bands the same at every k-point. None of the orders that were searched is one."]}}